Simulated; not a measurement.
{"formula": "Sc4Bi2AsTe", "space_group": "P2/m", "property": "electric field gradients and quadrupole couplings", "method": {"name": "r²SCAN+rVV10", "program": "dft", "known_error": "In our tests on 74 crystals, 83 quadrupole couplings of various elements lay typically 10% from the measured ones, and within 25% four times in five, though small ones can be far off."}, "notes": ["The gradients are for atoms at rest. Vzz is the tensor's principal value of largest size. A coupling is the size of eQVzz/h, for the isotope's tabulated quadrupole moment Q (Stone, IAEA, INDC(NDS)-0833, 2021, and for Bi arXiv:2503.19488). A site's number counts its element's sites in the structure's order. The gradients are calculated with harder PAW data than usual, which can change the gradients at elements other than Bi by about a tenth.", "Spin–orbit coupling is left out, which can move the gradients at and beside Bi and Te. In our tests it moved some heavy elements' by next to nothing, and Bi's in Bi₂Se₃ by over half."], "caution": "Some of these results are doubtful; see the notes after them.", "structure": {"cell": {"a": 7.121, "b": 4.095, "c": 7.15, "beta": 109.14}, "sites": [["Sc", "2m", 0.2297, 0, 0.7305], ["Sc", "2n", 0.2372, 0.5, 0.2602], ["Bi", "1a", 0, 0, 0], ["Bi", "1e", 0.5, 0.5, 0], ["As", "1f", 0, 0.5, 0.5], ["Te", "1g", 0.5, 0, 0.5]], "relaxed_in": "r²SCAN+rVV10", "starting_structure": "a calculated one from the Alexandria database"}, "values": {"sites": {"Sc1": {"Vzz_1e21_V_per_m2": 0.6, "asymmetry": 0.24, "isotope": "45Sc", "quadrupole_coupling_size_MHz": 3.19, "highest_NQR_line_MHz": 0.68}, "Sc2": {"Vzz_1e21_V_per_m2": -0.76, "asymmetry": 0.23, "isotope": "45Sc", "quadrupole_coupling_size_MHz": 4.02, "highest_NQR_line_MHz": 0.857}, "Bi1": {"Vzz_1e21_V_per_m2": -2.57, "asymmetry": 0.84, "Vzz_axis": "at 25° to its shortest bond (to Sc)", "isotope": "209Bi", "quadrupole_coupling_size_MHz": 26.2, "highest_NQR_line_MHz": 4.11}, "Bi2": {"Vzz_1e21_V_per_m2": -3.97, "asymmetry": 0.2, "Vzz_axis": "at 43° to its shortest bond (to Sc)", "isotope": "209Bi", "quadrupole_coupling_size_MHz": 40.5, "highest_NQR_line_MHz": 6.73}, "As": {"Vzz_1e21_V_per_m2": -0.85, "asymmetry": 0.16, "isotope": "75As", "quadrupole_coupling_size_MHz": 6.41, "highest_NQR_line_MHz": 3.22}, "Te": {"Vzz_1e21_V_per_m2": -2.96, "asymmetry": 0.26}}}, "ground_state": {"method": "r²SCAN+rVV10", "program": "dft", "energy_above_hull_meV_per_atom": 65, "magnetic_order": "none"}, "notes_on_the_results": {"notes": ["At Bi2, a coarser mesh of k-points changes the gradient by 6%.", "By Löwdin's projections, Bi1's p orbital along the axis of Vzz holds 1.35 electrons, and the two across it 1.34 each on average; Bi2's p orbital along the axis of Vzz holds 1.36 electrons, and the two across it 1.34 each on average. These counts move charge from anions to cations, so they compare only between sites with like neighbours, and to about 0.03 electron. In our tests an imbalance of under 0.2 electron followed the gradient poorly.", "At Sc1, Sc2, As and Te, a coarser mesh of k-points may change the gradient by up to a quarter, or by 0.04 × 10²¹ V/m² where it is small.", "Where the asymmetry is near 1, Vzz's sign and axis say little."]}, "run_times": {"this_property": ["r²SCAN+rVV10 single point with electric field gradients, 2 runs (8 atoms, 800 eV cutoff): 43 s (960 k-points) and 83 s (1,920 k-points) on 16 vCPUs (AMD EPYC).", "r²SCAN+rVV10 single point (8 atoms, 420 k-points): 16 s on 16 vCPUs (AMD EPYC).", "Together these used 38 vCPU-minutes."]}}